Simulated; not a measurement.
{"formula": "CdZn4Se5", "space_group": "I-4m2", "property": "point defect", "of": {"defect": "Cd vacancy"}, "method": {"name": "HSE06 supercell at one k-point, with the atoms held where r²SCAN left them after a search in PBEsol, and corrected for its size", "program": "VASP 6.6.1, with our DFT code for the band gap and the permittivities, and pydefect 0.10.1 for the correction", "known_error": "This sort of defect wasn't checked systematically, but donors' levels deeper than 0.1 eV were 0.3 eV from measured ones on average, and anion vacancies' 0.5 eV; it binds localised holes less deeply than our study in r²SCAN, by up to 2 eV in the widest gaps."}, "notes": ["Charges from +2 to −2 were calculated, in a supercell of 90 atoms whose images lie 12.2 Å apart. There, at one mean-value k-point, away from Γ, VASP relaxed 25 defect structures with PBEsol, and then, with r²SCAN, the best at each charge that the defect held. A relaxation stops, often at its first step in the second functional, once it is predicted to gain under 4 meV more in the first or 8 meV in the second, and that gain is counted. One that runs out of steps may have up to 50 meV left. The size correction (after Kumagai and Oba) uses a static permittivity of 9.6 to 9.8 by axis.", "VASP then ran HSE06 on six of the defect's structures and on the perfect cell, with the atoms held. Those are the states that were stable in r²SCAN or might become so, and the hybrid hasn't tested any other charge. The valence-band top is the perfect cell's highest level, moved by r²SCAN's step from its k-point to the true top, and the gap of 2.1 eV is HSE06's by our DFT code.", "The remaining notes are on the crystal's structure and ground state.", "The gap in r²SCAN is typically 20 to 30% too narrow, by our tests."], "caution": "Some of these results are doubtful; see the notes after them.", "values": {"stable_charges": null, "transition_levels": null}, "structure": {"cell": {"a": 4.057, "c": 28.986}, "sites": [["Cd", "2a", 0, 0, 0], ["Zn", "4e", 0, 0, 0.2019], ["Zn", "4e", 0, 0, 0.3944], ["Se", "2c", 0, 0.5, 0.25], ["Se", "4f", 0, 0.5, 0.0578], ["Se", "4f", 0, 0.5, 0.6537]], "relaxed_in": "r²SCAN", "starting_structure": "a calculated one from the Materials Project"}, "ground_state": {"method": "r²SCAN", "program": "our DFT code", "energy_above_hull_meV_per_atom": 9, "magnetic_order": "none"}, "notes_on_the_results": {"notes": ["Its levels in HSE06 aren't settled, since not every run finished soundly.", "Counting from the valence-band top, the study from r²SCAN's energies, in the same gap, has (+2/−1) unsettled at 0.28 eV; (−1/−2) at 0.94 eV. That study's energy at a charge of −1 isn't plain r²SCAN's, whose self-interaction tends to spread a carrier. The trapped hole's energy is taken from its orbital, as calculated in the same structure without that carrier.", "These further numbers aren't settled. By HSE06's own states, at +2, +1, 0, −1 and −2, (+2/0) lies 0.45 eV above the valence-band top, (0/−1) lies 0.54 eV above the valence-band top and (−1/−2) lies 0.67 eV above the valence-band top.", "The remaining notes are on the crystal's structure and ground state.", "Learned potentials relaxed some other structures of this formula and put them higher, and DFT didn't calculate them, so one may still be lower."]}, "run_times": {"this_property": ["Our DFT code, r²SCAN single point (10 atoms, 49 k-points): 10 s on 4 vCPUs (AMD EPYC).", "Our DFT code, HSE06 single point with band energies (10 atoms, 49 k-points, bands at 1 k-point): 58 s on 16 vCPUs (AMD EPYC).", "Our DFT code, r²SCAN single point with band energies (10 atoms, 81 k-points, bands at 4 k-points): 14 s on 4 vCPUs (AMD EPYC).", "Our DFT code, r²SCAN DFPT Γ-point phonons, permittivity and Born charges with their ground state (10 atoms, 81 k-points, 200-point k-mesh for the density and further k-points of its own for the field's response): 99 s on 16 vCPUs (AMD EPYC).", "pydefect, finite-size charge corrections, 35 runs: 2 to 6 s each on 4 vCPUs, summing to 1.7 min.", "Its runs, timed or not, include those on the perfect crystal, and the semilocal search for the defect's structures."]}}